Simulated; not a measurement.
{"formula": "AgGa(SeO4)2", "space_group": "C2/m", "property": "Seebeck coefficient against doping and temperature", "of": {"carriers": "holes"}, "method": {"name": "Boltzmann equation at a constant relaxation time, on r²SCAN's bands with spin–orbit coupling", "program": "The DFT code and BoltzTraP2 26.3.1", "known_error": "In our only tests with gaps over 1 eV in r²SCAN, on three oxides and TiCoSb, whose gaps reach 2.2 eV, it fell short of all 14 measured coefficients, typically by a third."}, "notes": ["BoltzTraP2 interpolated the bands from 173 k-points that symmetry leaves distinct, and misses further points near the edges by about 1 meV.", "Each mass is that of one parabolic band with as many holes and the same conductivity or Seebeck coefficient.", "The values without an axis are for grains of all orientations side by side. In so low a symmetry the axes are the conductivity's principal ones, which are found anew at each doping and temperature.", "While one sign of carrier conducts, the coefficient depends on how the relaxation time changes with energy, and not on its length. The second set of values has scattering in proportion to the density of states, which in doped crystals missed measurements by more, nearly always falling short, and sometimes had the wrong sign.", "Doping only moves the Fermi level in the static crystal's bands, which is crude at 10²¹ per cm³. Phonon drag and polarons are left out, and whether the crystal can be so doped or so heated isn't calculated.", "The remaining notes are on the crystal's structure and ground state.", "r²SCAN puts Cu's and Ag's filled d levels too high, so such a compound's gap is typically 0.8 to 1.5 eV too narrow, and can close."], "caution": "Some of these results are doubtful; see the notes after them.", "values": {"net_doping_per_cm3": [1e+18, 1e+19, 1e+20, 1e+21], "seebeck_coefficient_microvolt_per_K": {"300 K": [771, 572, 374, 172], "600 K": [806, 608, 409, 208], "900 K": [832, 636, 437, 237]}, "seebeck_coefficient_with_scattering_by_density_of_states_microvolt_per_K": {"300 K": [757, 558, 360, 161], "600 K": [807, 608, 410, 211], "900 K": [724, 646, 449, 251]}, "seebeck_coefficient_by_axis_microvolt_per_K": {"best conducting": {"300 K": [780, 581, 382, 181], "600 K": [809, 611, 412, 210], "900 K": [828, 631, 433, 232]}, "second": {"300 K": [763, 564, 366, 164], "600 K": [800, 602, 403, 202], "900 K": [834, 636, 438, 240]}, "third": {"300 K": [764, 566, 367, 164], "600 K": [813, 615, 416, 217], "900 K": [845, 650, 451, 250]}}, "conductivity_over_relaxation_time_1e18_per_ohm_m_s": {"300 K": [0.0038, 0.038, 0.37, 3.4], "600 K": [0.0023, 0.023, 0.23, 2.1], "900 K": [0.0017, 0.017, 0.17, 1.6]}, "conductivity_over_relaxation_time_by_axis_1e18_per_ohm_m_s": {"best conducting": {"300 K": [0.0051, 0.051, 0.51, 4.8], "600 K": [0.0034, 0.033, 0.33, 3.1], "900 K": [0.0024, 0.024, 0.24, 2.2]}, "second": {"300 K": [0.0048, 0.048, 0.47, 4.3], "600 K": [0.0028, 0.028, 0.28, 2.5], "900 K": [0.002, 0.02, 0.2, 1.8]}, "third": {"300 K": [0.0014, 0.014, 0.14, 1.2], "600 K": [0.00083, 0.0083, 0.082, 0.76], "900 K": [0.00064, 0.0064, 0.063, 0.59]}}, "fermi_level_below_the_valence_band_top_eV": {"300 K": [-0.19, -0.13, -0.07, 0.0], "600 K": [-0.42, -0.3, -0.18, -0.05], "900 K": [-0.66, -0.48, -0.3, -0.11]}, "conductivity_mass_in_electron_masses": {"300 K": [7.5, 7.5, 7.6, 8.2], "600 K": [12, 12, 12, 13], "900 K": [17, 17, 17, 18]}, "seebeck_mass_in_electron_masses": {"300 K": [8.6, 8.6, 8.5, 7.5], "600 K": [5.6, 5.6, 5.6, 5.1], "900 K": [4.7, 4.7, 4.6, 4.4]}, "highest_power_factor_over_relaxation_time_1e10_W_per_m_K2_s": {"300 K": 10, "600 K": 9.1, "900 K": 8.8}, "doping_at_that_power_factor_per_cm3": {"300 K": 8e+20, "600 K": 1e+21, "900 K": 1e+21}, "seebeck_coefficient_at_that_power_factor_microvolt_per_K": {"300 K": 196, "600 K": 208, "900 K": 237}, "gap_of_these_bands_eV": 1.78}, "structure": {"cell": {"a": 8.141, "b": 5.401, "c": 7.264, "beta": 87.43}, "sites": [["Ag", "2a", 0, 0, 0], ["Ga", "2c", 0, 0, 0.5], ["Se", "4i", 0.365, 0, 0.2829], ["O", "4i", 0.2361, 0, 0.4649], ["O", "4i", 0.2873, 0, 0.083], ["O", "8j", 0.0144, 0.2518, 0.699]], "relaxed_in": "r²SCAN", "starting_structure": "a calculated one, made by putting other elements into a structure from the Materials Project or the Crystallography Open Database and relaxing it with the learned potential PET-OMat"}, "ground_state": {"method": "r²SCAN", "program": "dft", "energy_above_hull_meV_per_atom": 0, "magnetic_order": "none"}, "notes_on_the_results": {"notes": ["The holes are so heavy that they may hop rather than move in bands, which the calculation assumes.", "The bands have a gap of 1.78 eV, against a gap of 1.83 eV without spin–orbit coupling.", "Within 0.3 eV of their top, the valence bands have maxima at the zone-boundary point k = (0.5, 0.5, 0.5) (one valley), at Γ (one valley, 0.10 eV lower) and at Γ (one valley, 0.18 eV lower). Here k is in the reciprocal axes of the conventional cell. Valleys with a barrier of under 15 meV between them count as one.", "At 900 K and light doping, the undoped crystal's own electrons and holes shrink the second set's values, which then hang on the gap.", "The highest power factor is sought among the dopings of 10¹⁷ to 10²¹ per cm³ that give the coefficient the carriers' own sign, and leave the Fermi level within 0.5 eV of the gap. At 600 and 900 K it is still rising at one of those limits."]}, "run_times": {"this_property": ["r²SCAN+SOC single point with band energies, 3 runs (12 atoms, 64 k-points): from 12 s (bands at 46 k-points) to 21 s (bands at 95 k-points) on 16 vCPUs (AMD EPYC), summing to 50 s.", "BoltzTraP2, band interpolation and Boltzmann transport (12 atoms, 6 bands, 173 irreducible k-points): 6 s on 4 vCPUs (AMD EPYC).", "BoltzTraP2, band interpolation and search for valleys (12 atoms, 6 bands, 173 irreducible k-points): 4 s on 4 vCPUs (AMD EPYC).", "Together these used 14 vCPU-minutes."]}}